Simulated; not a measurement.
{"material": "amorphous B₀.₇Ga₀.₃O₁.₅ on monolayer MoS₂", "family": "amorphous insulators on monolayer channels", "design": {"channel": "MoS2", "host": "B", "guest": "Ga", "share": 0.3, "nitrogen": 0}, "what": "one periodic stack of amorphous B₀.₇Ga₀.₃O₁.₅ and monolayer MoS₂, with two interfaces", "formula": "Ga17Mo12B39H8O88S24", "method": "A stack is periodic, with one perfect trigonal prismatic sheet of 12 formula units between the two faces of a film of the insulator. The film was melted and quenched alone by the learned potential PET-MAD, with every mass set to 25 u, and four hydrogens on each face, which extra anions balance (two H₂O in an oxide). Restraints kept it within 21 Å, the anions apart, and each hydrogen on an anion near its face. That potential, with D3's dispersion, laid the sheet on the film and set the stack's height. Then r²SCAN+rVV10 relaxed its atoms for up to about eight steps at Γ, and r²SCAN at one other k-point lined up the sheet and the film's middle by the potentials at their atoms. The insulator's edges are medians over 6 cells of the glass alone, which PET-MAD quenched and r²SCAN relaxed. They are from PBE0 with 1/ε∞ of exact exchange, in one snapshot of PET-MAD's zero-point and 300 K vibrations. The sheet is cut from the 2H crystal, as r²SCAN+rVV10 relaxes that. Its edges are the free sheet's in HSE06, each moved as spin–orbit coupling moves r²SCAN's. The code is our DFT code, but for the crystal, the spin–orbit shifts and the glass's ε∞, which are VASP's.", "check_against_measurements": {"summary": "This method failed its check, against 20 barriers for holes by photoemission on MoS₂ and WS₂ of one or more layers. A change of insulator was 1.31 eV off (root mean square), where 0.5 was allowed and predicting no change gives 1.28. The values were 1.0 eV off, and the worst, one each of TiO₂ and ZnO, 2.5 eV. Three changes of channel on silica were 0.95 eV off, against 0.57. Six conduction edges by internal photoemission were from 0.4 eV too low to 1.4 eV too high. These figures are from before hydrogen was tethered to the anions in the melt. The channel's gap, which the barrier for electrons subtracts, is unchecked, as are the density, the permittivity and the bonds.", "properties": {}}, "caveats": ["The barriers rest on the dipoles of the film's faces, which the potential and the assumed amount of hydrogen set, and the standard errors leave that out. The potential feels no long-range field, and nothing keeps a film unpolarised. So a stack's barriers are for the film's middle, between faces whose own can differ by 2 eV. An insulator that is grown on a sheet may meet it quite differently, and its screening of the sheet's gap isn't included.", "A stack has a gap if r²SCAN gives it over 0.3 eV at its one k-point. The others are averaged in, and the mean is unsound if they are the majority.", "By our own rule, a cell is partly crystallised if its cations' strongest Bragg peak is over half a perfect crystal's. Glassy ones have 0.15 to 0.4 of it, and some lie between.", "The hybrid's gaps of these glasses can miss those of real films by about 2 eV either way. Silica's is 9.9 eV against a measured 8.9 (Afanas'ev and Stesmans, 2000).", "The quick quench leaves defects in some films, such as molecules of water, or silicon with under four anions."], "this_stack": {"electron_barrier_ev": 1.933, "hole_barrier_ev": 3.983, "r2scan_gap_at_one_k_point_ev": 2.142}, "mean_of_all_stacks": {"electron_barrier_ev": 2.111, "hole_barrier_ev": 3.804, "percent_with_a_gap": 93.75}, "partly_crystallised": false, "strongest_bragg_peak_of_the_cations": 0.152, "closest_pair_across_without_hydrogen": {"atoms": "S–O", "angstrom": 3.01}, "hydrogens_on_no_anion": 0, "oxygens_with_two_or_more_hydrogens": 0, "quench_ps": 14.7, "structure_from_learned_potential": {"lattice_angstrom": [[11.0, 0.0, 0.0], [-5.5, 9.526, 0.0], [0.0, 0.0, 26.182]], "sites_fractional": [["Mo", 0.1716, 0.664, 0.0504], ["S", 0.8384, 0.3306, 0.9914], ["S", 0.8375, 0.3309, 0.1103], ["Mo", 0.3385, 0.9981, 0.0507], ["S", 0.0047, 0.6641, 0.9911], ["S", 0.0052, 0.6646, 0.1093], ["Mo", 0.1709, 0.1644, 0.0507], ["S", 0.8381, 0.8316, 0.9911], ["S", 0.8382, 0.8317, 0.1098], ["Mo", 0.3375, 0.4977, 0.0503], ["S", 0.0047, 0.165, 0.9913], ["S", 0.0043, 0.1643, 0.1101], ["Mo", 0.5054, 0.8314, 0.0501], ["S", 0.1696, 0.4958, 0.9915], ["S", 0.1714, 0.498, 0.11], ["Mo", 0.5043, 0.3303, 0.0506], ["S", 0.1718, 0.9983, 0.9911], ["S", 0.1714, 0.998, 0.1101], ["Mo", 0.6716, 0.6647, 0.0505], ["S", 0.3377, 0.3309, 0.9912], ["S", 0.3378, 0.3319, 0.1098], ["Mo", 0.8383, 0.9981, 0.0505], ["S", 0.5054, 0.6645, 0.9911], ["S", 0.5044, 0.6649, 0.1094], ["Mo", 0.672, 0.1644, 0.0506], ["S", 0.3384, 0.832, 0.9913], ["S", 0.3385, 0.8312, 0.1098], ["Mo", 0.8379, 0.4966, 0.0505], ["S", 0.5053, 0.1642, 0.9913], ["S", 0.5055, 0.1646, 0.11], ["Mo", 0.0048, 0.8314, 0.0504], ["S", 0.6712, 0.4974, 0.9913], ["S", 0.6708, 0.4971, 0.1098], ["Mo", 0.0038, 0.3304, 0.0511], ["S", 0.6723, 0.9984, 0.9911], ["S", 0.6717, 0.9978, 0.1095], ["B", 0.8253, 0.296, 0.8151], ["O", 0.4555, 0.1459, 0.855], ["B", 0.2024, 0.614, 0.3033], ["B", 0.8293, 0.74, 0.3259], ["O", 0.4685, 0.3401, 0.4813], ["B", 0.981, 0.4364, 0.7498], ["O", 0.6502, 0.2241, 0.3669], ["O", 0.2486, 0.2128, 0.6402], ["B", 0.1969, 0.4667, 0.4651], ["B", 0.8185, 0.718, 0.755], ["O", 0.5024, 0.7499, 0.534], ["O", 0.6968, 0.4524, 0.3936], ["O", 0.2622, 0.5291, 0.3022], ["O", 0.3255, 0.6445, 0.8943], ["O", 0.413, 0.4523, 0.3815], ["O", 0.819, 0.3529, 0.4316], ["B", 0.5606, 0.2033, 0.3269], ["O", 0.0337, 0.4101, 0.4638], ["O", 0.3544, 0.8846, 0.6776], ["B", 0.3042, 0.9735, 0.66], ["O", 0.326, 0.5102, 0.7414], ["O", 0.2429, 0.626, 0.6853], ["O", 0.742, 0.6357, 0.2241], ["B", 0.9327, 0.1835, 0.5832], ["O", 0.4798, 0.2658, 0.3266], ["O", 0.3649, 0.3059, 0.5627], ["O", 0.1146, 0.2661, 0.8176], ["O", 0.2397, 0.4747, 0.5211], ["Ga", 0.5897, 0.6646, 0.5052], ["B", 0.1261, 0.1563, 0.836], ["O", 0.3601, 0.898, 0.5146], ["O", 0.6738, 0.8321, 0.6455], ["O", 0.5825, 0.5165, 0.5428], ["O", 0.1236, 0.7465, 0.6504], ["O", 0.9595, 0.4817, 0.6314], ["B", 0.4067, 0.7315, 0.8556], ["B", 0.6989, 0.0773, 0.7575], ["B", 0.3153, 0.354, 0.4116], ["O", 0.2674, 0.6169, 0.4544], ["O", 0.6389, 0.0094, 0.2334], ["O", 0.2576, 0.1699, 0.8417], ["B", 0.2571, 0.7399, 0.6541], ["O", 0.5728, 0.9709, 0.604], ["Ga", 0.1863, 0.3346, 0.7561], ["O", 0.1815, 0.1835, 0.7268], ["O", 0.701, 0.9809, 0.7886], ["Ga", 0.0575, 0.3912, 0.6528], ["B", 0.9116, 0.6698, 0.4523], ["O", 0.8508, 0.6421, 0.3026], ["Ga", 0.8061, 0.6583, 0.5577], ["B", 0.6122, 0.5967, 0.2454], ["O", 0.9629, 0.9477, 0.6203], ["O", 0.0387, 0.3389, 0.2944], ["O", 0.6228, 0.684, 0.4386], ["O", 0.0109, 0.0343, 0.8514], ["Ga", 0.1991, 0.7059, 0.4122], ["O", 0.2168, 0.3724, 0.4365], ["O", 0.9051, 0.8762, 0.312], ["O", 0.8943, 0.0678, 0.4681], ["O", 0.1915, 0.8662, 0.2502], ["O", 0.9072, 0.7499, 0.7118], ["Ga", 0.1597, 0.7912, 0.5797], ["B", 0.926, 0.3242, 0.4307], ["O", 0.2307, 0.2993, 0.2847], ["B", 0.9253, 0.0516, 0.5162], ["B", 0.6672, 0.1147, 0.2669], ["O", 0.2958, 0.9851, 0.6064], ["O", 0.8521, 0.3841, 0.5505], ["B", 0.3747, 0.2119, 0.4588], ["Ga", 0.31, 0.6836, 0.53], ["B", 0.7359, 0.7119, 0.4119], ["O", 0.5045, 0.7075, 0.8352], ["O", 0.471, 0.7516, 0.7219], ["Ga", 0.3908, 0.3027, 0.2703], ["O", 0.7516, 0.7888, 0.5424], ["O", 0.8005, 0.2182, 0.2788], ["B", 0.1076, 0.7251, 0.2456], ["O", 0.908, 0.0038, 0.3837], ["B", 0.3156, 0.0859, 0.8423], ["B", 0.9096, 0.9949, 0.3317], ["O", 0.9179, 0.2147, 0.6306], ["Ga", 0.8218, 0.8047, 0.6595], ["O", 0.1229, 0.6497, 0.5332], ["O", 0.2397, 0.946, 0.8304], ["O", 0.926, 0.2232, 0.4007], ["B", 0.368, 0.2693, 0.6124], ["O", 0.1859, 0.6724, 0.3457], ["O", 0.9729, 0.6712, 0.2246], ["B", 0.1826, 0.3885, 0.2936], ["O", 0.5512, 0.4895, 0.2812], ["Ga", 0.597, 0.7927, 0.7783], ["Ga", 0.9646, 0.5118, 0.5023], ["O", 0.2702, 0.0448, 0.6932], ["O", 0.022, 0.0175, 0.5309], ["O", 0.5599, 0.2057, 0.5635], ["Ga", 0.5668, 0.4635, 0.3535], ["O", 0.7757, 0.2777, 0.8631], ["Ga", 0.6642, 0.8799, 0.5777], ["O", 0.044, 0.2649, 0.5507], ["B", 0.3377, 0.9592, 0.4703], ["O", 0.3903, 0.2108, 0.2143], ["B", 0.8415, 0.3961, 0.6007], ["O", 0.7211, 0.3459, 0.6283], ["Ga", 0.98, 0.6282, 0.798], ["B", 0.9148, 0.1004, 0.4177], ["B", 0.3441, 0.6251, 0.7165], ["O", 0.8365, 0.0603, 0.5556], ["B", 0.9194, 0.2154, 0.2916], ["O", 0.0363, 0.3678, 0.7244], ["B", 0.2618, 0.8345, 0.8307], ["O", 0.8443, 0.595, 0.4972], ["O", 0.1552, 0.6364, 0.2572], ["O", 0.9498, 0.4254, 0.8032], ["O", 0.7136, 0.6906, 0.3588], ["O", 0.3019, 0.2197, 0.4187], ["B", 0.5899, 0.2786, 0.6077], ["O", 0.3703, 0.0954, 0.4783], ["O", 0.5548, 0.1221, 0.2863], ["O", 0.3032, 0.7434, 0.602], ["O", 0.4901, 0.2915, 0.6349], ["O", 0.2924, 0.8914, 0.4264], ["B", 0.164, 0.3887, 0.562], ["O", 0.0125, 0.8151, 0.5594], ["O", 0.9667, 0.5454, 0.7315], ["Ga", 0.55, 0.905, 0.6727], ["B", 0.7178, 0.3427, 0.3966], ["O", 0.7673, 0.2177, 0.7736], ["B", 0.2334, 0.1487, 0.6869], ["O", 0.7154, 0.7464, 0.746], ["O", 0.8701, 0.7513, 0.4278], ["O", 0.3883, 0.8438, 0.84], ["O", 0.8094, 0.6383, 0.6272], ["O", 0.2022, 0.4398, 0.6094], ["Ga", 0.4585, 0.0181, 0.5687], ["O", 0.6435, 0.059, 0.7106], ["B", 0.8569, 0.6478, 0.2495], ["O", 0.151, 0.7022, 0.8219], ["B", 0.4751, 0.3823, 0.5302], ["O", 0.5385, 0.6585, 0.231], ["O", 0.0146, 0.6437, 0.438], ["O", 0.8387, 0.6621, 0.7984], ["Ga", 0.9425, 0.622, 0.6694], ["B", 0.0007, 0.9322, 0.573], ["O", 0.9115, 0.0871, 0.2977], ["H", 0.7234, 0.0189, 0.2187], ["H", 0.147, 0.9187, 0.2402], ["H", 0.4306, 0.1528, 0.2226], ["H", 0.5836, 0.7316, 0.2059], ["H", 0.2515, 0.6619, 0.9041], ["H", 0.684, 0.1947, 0.8664], ["H", 0.9253, 0.0335, 0.8426], ["H", 0.4925, 0.2442, 0.8621]]}, "structure_after_r2scan": {"lattice_angstrom": [[11.0, 0.0, 0.0], [-5.5, 9.526, 0.0], [0.0, 0.0, 26.182]], "sites_fractional": [["Mo", 0.2029, 0.6698, 0.0403], ["S", 0.8703, 0.3368, 0.9816], ["S", 0.8686, 0.3369, 0.1009], ["Mo", 0.3692, 0.0033, 0.0405], ["S", 0.0358, 0.6692, 0.9805], ["S", 0.0369, 0.6706, 0.0997], ["Mo", 0.2026, 0.1698, 0.0406], ["S", 0.8696, 0.8369, 0.9803], ["S", 0.8692, 0.8359, 0.0998], ["Mo", 0.3689, 0.5028, 0.0403], ["S", 0.036, 0.1708, 0.9813], ["S", 0.0356, 0.1685, 0.1006], ["Mo", 0.5358, 0.8373, 0.0397], ["S", 0.2004, 0.5006, 0.9816], ["S", 0.2035, 0.504, 0.1005], ["Mo", 0.5357, 0.3365, 0.0405], ["S", 0.203, 0.0038, 0.9806], ["S", 0.2022, 0.0026, 0.1001], ["Mo", 0.7029, 0.6701, 0.0399], ["S", 0.3689, 0.3361, 0.9806], ["S", 0.3693, 0.3367, 0.1002], ["Mo", 0.8693, 0.0029, 0.0404], ["S", 0.5351, 0.6694, 0.9802], ["S", 0.5367, 0.6715, 0.0988], ["Mo", 0.7028, 0.1703, 0.0408], ["S", 0.3688, 0.8371, 0.9804], ["S", 0.3696, 0.8365, 0.0999], ["Mo", 0.8693, 0.5033, 0.0407], ["S", 0.5365, 0.1701, 0.9811], ["S", 0.5355, 0.17, 0.1004], ["Mo", 0.036, 0.8366, 0.0401], ["S", 0.7027, 0.5026, 0.9806], ["S", 0.7022, 0.5037, 0.1], ["Mo", 0.0355, 0.3361, 0.0416], ["S", 0.7034, 0.0046, 0.9806], ["S", 0.7022, 0.0026, 0.0999], ["B", 0.8177, 0.3021, 0.8154], ["O", 0.46, 0.1442, 0.8524], ["B", 0.176, 0.6016, 0.308], ["B", 0.8205, 0.7269, 0.3285], ["O", 0.4661, 0.3452, 0.4833], ["B", 0.9775, 0.446, 0.754], ["O", 0.6352, 0.2088, 0.3765], ["O", 0.2394, 0.2186, 0.6405], ["B", 0.1944, 0.4743, 0.469], ["B", 0.8289, 0.7395, 0.7563], ["O", 0.4986, 0.7613, 0.5353], ["O", 0.6933, 0.4448, 0.3971], ["O", 0.2327, 0.514, 0.3106], ["O", 0.3104, 0.6142, 0.8767], ["O", 0.4143, 0.4554, 0.385], ["O", 0.8133, 0.3459, 0.4374], ["B", 0.5416, 0.1841, 0.337], ["O", 0.0312, 0.4123, 0.4681], ["O", 0.3513, 0.8965, 0.6795], ["B", 0.2989, 0.9834, 0.6618], ["O", 0.3277, 0.5281, 0.7463], ["O", 0.2427, 0.6387, 0.6889], ["O", 0.722, 0.6093, 0.2248], ["B", 0.932, 0.1925, 0.5869], ["O", 0.4648, 0.2506, 0.3361], ["O", 0.3569, 0.3136, 0.5634], ["O", 0.1243, 0.2794, 0.8215], ["O", 0.2386, 0.4842, 0.5251], ["Ga", 0.5853, 0.6745, 0.5071], ["B", 0.139, 0.1698, 0.8385], ["O", 0.3486, 0.9018, 0.5172], ["O", 0.6675, 0.8434, 0.6466], ["O", 0.5739, 0.525, 0.5445], ["O", 0.1203, 0.7532, 0.6525], ["O", 0.9516, 0.4858, 0.6368], ["B", 0.4067, 0.7273, 0.8493], ["B", 0.6965, 0.1009, 0.7536], ["B", 0.313, 0.36, 0.4149], ["O", 0.2601, 0.624, 0.4581], ["O", 0.6024, 0.9538, 0.2577], ["O", 0.2687, 0.1779, 0.8372], ["B", 0.2547, 0.7496, 0.6566], ["O", 0.5682, 0.983, 0.6035], ["Ga", 0.1899, 0.3507, 0.7599], ["O", 0.1822, 0.2015, 0.7278], ["O", 0.7052, 0.0075, 0.7847], ["Ga", 0.0545, 0.3994, 0.6569], ["B", 0.9008, 0.6668, 0.4574], ["O", 0.838, 0.6301, 0.3028], ["Ga", 0.8009, 0.6683, 0.5623], ["B", 0.5849, 0.5487, 0.2412], ["O", 0.9558, 0.9547, 0.6251], ["O", 0.0146, 0.3213, 0.295], ["O", 0.6174, 0.6928, 0.4405], ["O", 0.0286, 0.0523, 0.8594], ["Ga", 0.1864, 0.7063, 0.415], ["O", 0.2187, 0.3835, 0.4402], ["O", 0.899, 0.8648, 0.3174], ["O", 0.8909, 0.0661, 0.4718], ["O", 0.1968, 0.8463, 0.2339], ["O", 0.9174, 0.7648, 0.7144], ["Ga", 0.1559, 0.7987, 0.5821], ["B", 0.9241, 0.3225, 0.4355], ["O", 0.2127, 0.2874, 0.2969], ["B", 0.9222, 0.0553, 0.5204], ["B", 0.6374, 0.0769, 0.2812], ["O", 0.2905, 0.994, 0.6081], ["O", 0.8519, 0.3837, 0.5553], ["B", 0.3706, 0.217, 0.4613], ["Ga", 0.3052, 0.6913, 0.5333], ["B", 0.7278, 0.7095, 0.4146], ["O", 0.5261, 0.7309, 0.8346], ["O", 0.4738, 0.7673, 0.7229], ["Ga", 0.3654, 0.278, 0.2807], ["O", 0.7469, 0.7975, 0.5445], ["O", 0.7719, 0.1882, 0.2861], ["B", 0.0954, 0.7106, 0.2411], ["O", 0.8961, 0.9969, 0.3876], ["B", 0.3208, 0.0886, 0.8398], ["B", 0.8993, 0.9826, 0.3357], ["O", 0.9161, 0.2228, 0.6344], ["Ga", 0.8135, 0.8145, 0.665], ["O", 0.1154, 0.6517, 0.5382], ["O", 0.2399, 0.9479, 0.8295], ["O", 0.9276, 0.2238, 0.405], ["B", 0.3592, 0.2766, 0.613], ["O", 0.1645, 0.6701, 0.3487], ["O", 0.959, 0.6651, 0.2237], ["B", 0.159, 0.3736, 0.3003], ["O", 0.5353, 0.4637, 0.2842], ["Ga", 0.6084, 0.8191, 0.7769], ["Ga", 0.9585, 0.5126, 0.5067], ["O", 0.2629, 0.0541, 0.6948], ["O", 0.0216, 0.0263, 0.5363], ["O", 0.554, 0.2165, 0.5648], ["Ga", 0.5625, 0.4547, 0.3567], ["O", 0.7679, 0.265, 0.8628], ["Ga", 0.6595, 0.8902, 0.5789], ["O", 0.0446, 0.2735, 0.5548], ["B", 0.327, 0.9617, 0.4723], ["O", 0.345, 0.1683, 0.2278], ["B", 0.8363, 0.3999, 0.6049], ["O", 0.7134, 0.355, 0.6306], ["Ga", 0.9742, 0.638, 0.8022], ["B", 0.9093, 0.0973, 0.4212], ["B", 0.346, 0.6406, 0.7196], ["O", 0.8354, 0.0693, 0.5591], ["B", 0.8978, 0.1948, 0.2948], ["O", 0.0366, 0.3802, 0.7289], ["B", 0.2581, 0.8338, 0.8321], ["O", 0.8373, 0.5966, 0.5033], ["O", 0.129, 0.6176, 0.2612], ["O", 0.9447, 0.4324, 0.8074], ["O", 0.706, 0.677, 0.3619], ["O", 0.293, 0.223, 0.4228], ["B", 0.5829, 0.2881, 0.6094], ["O", 0.3688, 0.1007, 0.48], ["O", 0.5287, 0.0941, 0.2987], ["O", 0.3022, 0.7531, 0.6047], ["O", 0.4815, 0.2998, 0.6359], ["O", 0.2766, 0.8922, 0.4291], ["B", 0.1634, 0.3983, 0.5663], ["O", 0.0056, 0.8208, 0.5648], ["O", 0.9633, 0.5556, 0.736], ["Ga", 0.5454, 0.9186, 0.6724], ["B", 0.7097, 0.3328, 0.4027], ["O", 0.761, 0.2413, 0.7702], ["B", 0.2278, 0.1594, 0.6881], ["O", 0.7318, 0.7769, 0.7435], ["O", 0.8604, 0.7474, 0.432], ["O", 0.3846, 0.8397, 0.8369], ["O", 0.8013, 0.6469, 0.6319], ["O", 0.2004, 0.4504, 0.6137], ["Ga", 0.4519, 0.0289, 0.5693], ["O", 0.6377, 0.0788, 0.7073], ["B", 0.842, 0.6333, 0.2497], ["O", 0.1416, 0.7019, 0.8283], ["B", 0.4691, 0.3907, 0.5314], ["O", 0.4886, 0.5639, 0.2143], ["O", 0.0036, 0.6393, 0.4434], ["O", 0.8395, 0.6824, 0.8008], ["Ga", 0.9397, 0.6315, 0.6727], ["B", 0.9969, 0.9399, 0.5785], ["O", 0.8985, 0.0708, 0.3007], ["H", 0.6823, 0.9498, 0.2449], ["H", 0.1652, 0.9057, 0.2188], ["H", 0.3871, 0.1113, 0.2351], ["H", 0.5239, 0.6179, 0.1831], ["H", 0.2162, 0.5961, 0.8703], ["H", 0.6769, 0.1802, 0.8637], ["H", 0.9439, 0.0578, 0.8583], ["H", 0.4989, 0.2422, 0.8604]]}, "definitions": "The barrier for holes is the channel's valence edge less the insulator's, and that for electrons is the insulator's conduction edge less the channel's. By our own rule, the glass's valence edge passes over one filled level for every 20 anions, which in oxides usually puts it 0.2 to 0.7 eV under the highest, and with nitrogen can put it further. Its conduction edge passes over up to as many empty levels that are spread over fewer than ten atoms.", "run_times": ["r²SCAN and HSE06 on the channel in our DFT code, 2 runs (3 to 12 atoms): 8 to 30 s each on 16 vCPUs (AMD EPYC, Intel Xeon).", "melt, quench and vibrations of the glass with PET-MAD, 6 runs (125 atoms): 2,180 to 3,093 s each on 4 vCPUs (AMD EPYC).", "r²SCAN relaxation of the glass in our DFT code, 6 runs (125 atoms): 155 to 1,099 s each on 16 vCPUs (AMD EPYC, Intel Xeon).", "levels of the glass in our DFT code, once with HSE06 and twice with dielectric-dependent PBE0, 6 runs (125 atoms): 284 to 524 s each on 16 vCPUs (AMD EPYC).", "melt and quench of the film with PET-MAD, 16 runs (152 atoms): 1,976 to 7,142 s each on 4 vCPUs (AMD EPYC).", "relaxation of the sheet on the film with PET-MAD and D3, 16 runs (188 atoms): 478 to 788 s each on 4 vCPUs (AMD EPYC, Intel Xeon).", "r²SCAN+rVV10 relaxation of the stack in our DFT code, 16 runs (188 atoms): 61 to 130 s each on 16 vCPUs (AMD EPYC)."]}